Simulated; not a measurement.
{"formula": "UOs4B4", "space_group": "I4_1/acd", "property": "orbital make-up of the electronic states", "method": {"name": "r²SCAN, with Löwdin's projections of the states", "program": "our DFT code", "known_error": "In our tests on 61 crystals, our DFT code and VASP agreed within 0.05 eV on a centre and 1 point on a share nine times in ten, but another choice of orbitals often changes a share by 10 to 60% of itself, and typically moves a centre by 0.1 eV, or by 0.3 for an early metal's d and 0.7 for a metal's p."}, "notes": ["Our DFT code projects the states on free atoms' orbitals, made orthogonal by Löwdin's method, and our own script averages over energy, so counts and shares are approximate.", "A shell's centre is the mean energy of the middle 80% of its filled states, over all its element's atoms, and its marks are the means around their 10% and 90% points. Its count includes its share of the bonds, so a formally empty shell has one too.", "Energies are from the Fermi level, and states are counted down to −12 eV, or −17 for U 6d and B 2p. A shell may have gaps between its marks, so its centre is a mean and needn't be a level. Weight in a distant band can pull a mark far out, and the centre too.", "In reality the 5f states of U are much changed by spin–orbit coupling and by correlation, which are left out, so their figures are only a rough guide.", "Densities of states are of both spins, and are converged to about 5%, except beside narrow peaks and in dips. Those at the Fermi level are averaged over about 0.1 eV, so beside a steep edge they take in its tail.", "The rest of the states lies in shells that aren't named, such as most elements' outer s, or in no orbital, as between the atoms. Most metals' empty p shells aren't projected on, so their neighbours' counts and shares take in part of that weight.", "The d shell of U is wide enough to take in part of the neighbours' states, so its weight in the filled states and at the Fermi level can be too high.", "These states are calculated without spin–orbit coupling, which would split Os 5d.", "The remaining notes are on the crystal's structure and ground state.", "A real form can lie above another if it is made at high pressure or temperature. DFT can also misrank two forms, as r²SCAN puts rutile above anatase, and hcp Co above bcc.", "A partly filled 5f shell has several states in r²SCAN, and a calculation can end in one that is up to 0.1 eV per atom above the lowest, with another gap and another ranking of the magnetic orders. In our tests, r²SCAN's volumes for metals with moments on uranium ran from 4% too small to 7% too large.", "DFT can miss strong correlation in the 5f bands of uranium, so the real states at the Fermi level may be quite different.", "r²SCAN can give a metal moments that are too large, or that the real one lacks, and can choose the wrong order."], "caution": "The crystal's structure or ground state is in some doubt; see the notes after the results.", "values": {"filled_shells": {"U 6d": {"electrons_per_atom": 2.8, "centre_eV": -4.19, "lower_mark_eV": -9.7, "upper_mark_eV": -1.3}, "U 5f": {"electrons_per_atom": 2.9, "centre_eV": -1.28, "lower_mark_eV": -3.8, "upper_mark_eV": -0.2}, "Os 5d": {"electrons_per_atom": 6.8, "centre_eV": -3.84, "lower_mark_eV": -7.5, "upper_mark_eV": -1.1}, "B 2p": {"electrons_per_atom": 2.5, "centre_eV": -5.38, "lower_mark_eV": -8.8, "upper_mark_eV": -2.2}}, "states_at_the_fermi_level_per_eV_per_atom": 0.14, "mean_states_per_eV_per_atom_in_ranges_from_the_fermi_level": {"−1.5 to 0 eV": 0.56, "−0.3 to 0 eV": 0.33, "0 to 0.3 eV": 0.31, "0 to 1.5 eV": 0.85}, "shares_at_the_fermi_level_percent": {"U 5f": 51, "Os 5d": 35, "B 2p": 8, "U 6d": 3, "the rest": 3}, "states_at_the_fermi_level_per_eV_per_atom_of_its_element": {"U 6d": 0.041, "U 5f": 0.65, "Os 5d": 0.11, "B 2p": 0.026}}, "structure": {"origin_choice": 2, "cell": {"a": 7.524, "c": 15.134}, "sites": [["U", "8b", 0, 0.25, 0.125], ["Os", "32g", 0.1136, 0.1009, 0.4364], ["B", "32g", 0.1451, 0.0821, 0.2931]], "relaxed_in": "r²SCAN", "starting_structure": "a calculated one from the Materials Project"}, "ground_state": {"method": "r²SCAN", "program": "our DFT code", "energy_above_hull_meV_per_atom": 49, "magnetic_order": "antiferromagnetic"}, "notes_on_the_results": {"notes": ["Within 1.5 eV of the Fermi level the density of states, per eV and atom and averaged over about 0.1 eV, is highest (1.77) at the upper end of that range. Within 1.5 eV of the Fermi level it is lowest (0.14) at the Fermi level.", "The remaining notes are on the crystal's structure and ground state.", "Another structure of this formula, one built by analogy with a form of ThOs₄B₄, in space group P4_2/n, lies 39 meV per atom below the crystal.", "The ground state's moments on uranium are the spins alone, without the orbital moments that spin–orbit coupling brings. The real moments on uranium, and their order, may be quite different, and in many such metals they vanish.", "Spin–orbit coupling takes the ground state's density of states at the Fermi level from 0.14 to 0.27 per eV per atom."]}, "run_times": {"this_property": ["Our DFT code, r²SCAN single point with density of states (36 atoms, 6×6×6 k-mesh, 10×10×10 k-mesh for the density of states, spin-polarised): 11 min on 16 vCPUs (Intel Xeon)."]}}